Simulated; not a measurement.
{"formula": "Rb2YbI4", "space_group": "I4/mmm", "property": "refractive index and optical absorption", "method": {"name": "r²SCAN with spin–orbit coupling, by independent particles, with the shift that would give HSE06's gap without the coupling, and without excitons, local fields or phonons", "program": "dft", "known_error": "We have no test on compounds of ytterbium, and in our tests on 54 other crystals with direct gaps over 1.2 eV, it missed the refractive index measured below the gap by 3% on average."}, "notes": ["Each transition is smeared by 0.1 eV, which limits how well an onset is placed.", "HSE06 puts ytterbium's filled 4f levels too high, so a gap that starts from them is too narrow, and far too narrow with the coupling.", "The remaining notes are on the crystal's structure and ground state.", "r²SCAN binds trivalent Yb too weakly, by about 0.6 eV for each Yb atom beyond its usual error, and divalent YbCl₂ by 0.4, in our tests against measurement.", "r²SCAN puts ytterbium's filled 4f states too high, so the real gap may be much wider than r²SCAN's.", "With spin–orbit coupling a gap in r²SCAN+rVV10 is usually too narrow, so it needn't be nearer the real one than the gap without."], "caution": "Some of these results are doubtful; see the notes after them.", "values": {"refractive_index_at_long_wavelengths": 1.74, "electronic_permittivity": 3.04, "refractive_index_at_589_nm": 1.81, "refractive_index_at_589_nm_by_polarisation": {"across c": 1.83, "along c": 1.76}, "birefringence_at_long_wavelengths": 0.035, "birefringence_at_589_nm": 0.07, "abbe_number": null, "onset_of_direct_absorption_at_1_per_μm_eV": 2.57, "onset_above_band_gap_eV": 0.0, "onset_of_direct_absorption_at_10_per_μm_eV": 6.78, "direct_absorption_at_589_nm_per_μm": 0, "efficiency_of_an_ideal_solar_cell_0.5_μm_thick_by_direct_absorption_percent": 10.5}, "structure": {"cell": {"a": 6.011, "c": 18.299}, "sites": [["Rb", "4e", 0, 0, 0.3632], ["Yb", "2a", 0, 0, 0], ["I", "4c", 0, 0.5, 0], ["I", "4e", 0, 0, 0.1685]], "relaxed_in": "r²SCAN+rVV10", "starting_structure": "a calculated one from the Alexandria database"}, "ground_state": {"method": "r²SCAN+rVV10", "program": "dft", "energy_above_hull_meV_per_atom": 59, "magnetic_order": "none"}, "notes_on_the_results": {"notes": ["The shift to HSE06's gap, of 2.10 eV, is probably set by d or f levels. It would then be false for the other transitions, and this spectrum far from the real one.", "Every transition is moved up by 2.10 eV, which without the coupling would make the least direct gap 3.12 eV, as in HSE06. The coupling narrows r²SCAN's least direct gap by 0.55 eV, to 0.47 eV, which the shift makes 2.57 eV. It narrows r²SCAN's band gap by 0.55 eV, and the same change turns the 3.12 eV in HSE06 into 2.57 eV.", "Some polarisation reaches 1 per μm at 2.57 eV, and at 3.26 eV all of them do, a spread of 0.69 eV. By axis, it is first reached at 2.57 eV across c and 3.26 eV along c.", "Up to 10 eV, the mean ε₂, smoothed by 0.1 eV, has peaks of 0.46 at 2.8 eV, 0.76 at 3.5 eV and 0.50 at 4.9 eV.", "The mean index rises by 0.1259 from 656 to 486 nm, for an Abbe number of 6.4, which doesn't count, since the crystal absorbs at or near those wavelengths.", "Sunlight (AM1.5G) offers 5.3 mA/cm² above the band gap of 2.57 eV, of which a film 500 nm thick on a mirror, with no reflection at its front, absorbs 5.0. With only the radiative loss of a perfect absorber with that gap, a film's efficiency would be 10.5%. That is as uncertain as the absorption near the edge.", "Without the coupling, by the same functional and shift, absorption would reach 1 per μm at 3.12 eV, which is at its band gap of 3.12 eV; the spread between polarisations would be 0.64 eV; the index at 589 nm would be 1.77; the Abbe number would be 20.7; a film's efficiency would be 3.1%.", "The shift exceeds the unshifted direct gap with the coupling, so the strength of the absorption near the edge is uncertain. r²SCAN misplaces the f levels of Yb, so the transitions from or to them are unreliable."]}, "run_times": {"this_property": ["r²SCAN single point, 2 runs (7 atoms): 10 s (32 k-points) and 15 s (147 k-points) on 4 vCPUs (Intel Xeon).", "r²SCAN single point with band energies, 2 runs (7 atoms, 32 k-points): 10 s (bands at 3 k-points) and 17 s (bands at 39 k-points) on 4 vCPUs (Intel Xeon).", "HSE06 single point with band energies (7 atoms, 75 k-points, bands at 4 k-points): 1.9 min on 16 vCPUs (Intel Xeon).", "r²SCAN+SOC single point with band energies (7 atoms, 32 k-points, with a search for the band edges over many further k-points): 10 s on 16 vCPUs (Intel Xeon).", "r²SCAN+SOC single point with independent-particle optics (7 atoms, 147 k-points, 3,969-point k-mesh for the optics, 120 empty bands): 34 min on 32 vCPUs (Intel Xeon).", "r²SCAN single point with independent-particle optics (7 atoms, 147 k-points, 3,969-point k-mesh for the optics, 115 bands): 59 s on 16 vCPUs (Intel Xeon).", "r²SCAN single point with independent-particle optics (7 atoms, 75 k-points, 115 bands, k·p interpolation between the k-points): 30 s on 4 vCPUs (AMD EPYC).", "Together these used 19 vCPU-hours."]}}